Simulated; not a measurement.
{"formula": "BaZn2O3", "space_group": "Immm", "property": "point defect", "of": {"defect": "La on Ba's site"}, "method": {"name": "HSE06 supercell at one k-point, with the atoms held where r²SCAN left them after a search in PBEsol, and corrected for its size", "program": "VASP 6.6.1, with our DFT code for the band gap and the permittivities, and pydefect 0.10.1 for the correction", "known_error": "Twenty donors' levels were 0.13 eV from measured ones on average, but the eight deeper than 0.1 eV were 0.3 off and the worst 1.2."}, "notes": ["Charges from +1 to −1 were calculated, in a supercell of 54 atoms whose images lie 9.9 Å apart. There, at one mean-value k-point, away from Γ, VASP relaxed ten defect structures with PBEsol, and then, with r²SCAN, the best at each charge that the defect held. A relaxation stops, often at its first step in the second functional, once it is predicted to gain under 4 meV more in the first or 8 meV in the second, and that gain is counted. One that runs out of steps may have up to 50 meV left. The size correction (after Kumagai and Oba) uses a static permittivity of 16 to 39 by axis.", "Only the nearest neighbours are listed, so longer bonds may be left out.", "The remaining notes are on the crystal's structure and ground state.", "The gap of an oxide of Zn, Cd, In or tetravalent Sn in r²SCAN is often half the real one."], "caution": "Some of these results are doubtful; see the notes after them.", "values": {"host_band_gap_eV": 3.15, "stable_charges": [1, 0], "transition_levels": [{"charges": "+1/0", "above_valence_band_eV": 3.15, "below_conduction_band_eV": 0.0, "kind": "shallow donor"}]}, "structure": {"cell": {"a": 3.531, "b": 4.31, "c": 10.47}, "sites": [["Ba", "2a", 0, 0, 0], ["Zn", "4i", 0, 0, 0.3111], ["O", "2c", 0.5, 0.5, 0], ["O", "4j", 0.5, 0, 0.2146]], "relaxed_in": "r²SCAN", "starting_structure": "a calculated one from the Alexandria database"}, "ground_state": {"method": "r²SCAN", "program": "our DFT code", "energy_above_hull_meV_per_atom": 23, "magnetic_order": "none"}, "notes_on_the_results": {"notes": ["VASP then ran HSE06 on two of the defect's structures and on the perfect cell, with the atoms held. Those are the states that were stable in r²SCAN or might become so, with any other spin that lay lowest in PBEsol but that neither of the two could hold, and the hybrid hasn't tested any other charge. The valence-band top is the perfect cell's highest level, moved by r²SCAN's step from its k-point to the true top, and the gap of 3.2 eV is HSE06's by our DFT code.", "As the Fermi level rises through the gap, the defect's charge goes from +1 to 0. (+1/0) is shallow: no deeper state of its electron was found, and a hydrogen-like model with a calculated band mass of 0.32 free-electron masses binds it by under 0.01 eV. No negative state was found to be stable in the gap.", "Counting from the valence-band top, the study from r²SCAN's energies, in the same gap, has (+1/0) shallow, under 0.01 eV from the conduction-band bottom by a hydrogen-like model.", "At a charge of +1, it has 8 O at 2.56 to 2.75 Å and 2 Zn at 3.26 Å, where Ba had 8 O at 2.79 to 2.86 Å and 2 Zn at 3.26 Å.", "In HSE06 some of the charge is in a band at a charge of 0, so that state is left out.", "Where La has a partly filled d or f shell, its levels are less sure, since its structures and spins come from semilocal functionals, and a hybrid too can misplace such a shell. At a charge of −1 the extra electrons spread widely from each of the search's usual starting structures that settled in PBEsol, whose conduction band lies too low. So four distorted starting structures were relaxed again at a k-point where that band lies 0.47 eV higher. None gave a settled structure with those electrons localised in the gap. A DX centre isn't ruled out.", "These further numbers aren't settled. A state at a charge of 0 isn't counted, since some of the charge is in a band. If it is counted, then by HSE06's own states, at +1 and 0, (+1/0) lies 0.40 eV inside the conduction band. The energy of so spread an electron depends on the cell. At its one k-point, the perfect crystal's lowest empty level lies 0.81 eV above the conduction-band bottom, and the electron gains up to 0.18 eV by exchange with itself.", "A shallow level's depth isn't the hybrid's own, since the model takes its mass and permittivity from the study in r²SCAN. HSE06 often makes so wide a gap too narrow, by a few tenths of an eV or, in the widest, by over 2 eV, so levels may lie further from one edge or both than is given, and one just inside the true gap may be missed."]}, "run_times": {"this_property": ["Our DFT code, r²SCAN single point (6 atoms, 128 k-points): 3 s on 4 vCPUs (AMD EPYC 9R14).", "Our DFT code, HSE06 single point (6 atoms, 128 k-points): 16 s on 16 vCPUs (AMD EPYC).", "Our DFT code, r²SCAN single point with band energies (6 atoms, 243 k-points, bands at 4 k-points): 7 s on 4 vCPUs (Intel Xeon).", "Our DFT code, r²SCAN DFPT Γ-point phonons, permittivity and Born charges with their ground state (6 atoms, 200 k-points, further k-points of its own for the field's response): 15 s on 16 vCPUs (AMD EPYC).", "pydefect, finite-size charge corrections, 10 runs: 2 s each on 4 vCPUs (AMD EPYC), summing to 20 s.", "Its runs, timed or not, include those on the perfect crystal, and the semilocal search for the defect's structures."]}}